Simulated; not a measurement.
{"formula": "ZnMnFe4O8", "space_group": "F-43m", "property": "piezoelectric response", "method": {"name": "r²SCAN+U (U = 1.7 eV on Mn and 2.5 eV on Fe), from the Berry phases and stresses of strained cells, the Born charges and the vibrations at Γ, at 0 K, with those charges from Berry phases, and with the electronic permittivity in HSE06, in its magnetic order", "program": "dft", "known_error": "In our tests of r²SCAN on three crystals like wurtzite, d₃₃ was 2 to 20% from the measured one, and a soft crystal's coefficients, or those whose electrons' and atoms' parts largely cancel, can be much further off; none of those tests was on a magnet."}, "notes": ["Perturbation theory here doesn't take r²SCAN with spin, so the electronic permittivity, on which k² and g rest in part, is HSE06's. In our tests HSE06's electronic permittivity was 5% below the measured one in MnO, and 7 to 25% below PBEsol+U's in four oxides.", "The coefficients are the independent ones of one domain, in Voigt's notation, with x along a and y in the plane of a and b. e is for a held strain, and d for a free crystal. Both change sign in the inverted crystal.", "The remaining notes are on the crystal's structure and ground state.", "In our tests on oxides, the gap in r²SCAN with a U missed measured ones by 0.5 eV on average, and was about as often too wide as too narrow.", "r²SCAN+U can choose the wrong magnetic order, or give one to a crystal that really has none."], "structure": {"cell": {"a": 8.492}, "sites": [["Zn", "4a", 0, 0, 0], ["Mn", "4c", 0.25, 0.25, 0.25], ["Fe", "16e", 0.6247, 0.6247, 0.6247], ["O", "16e", 0.3862, 0.3862, 0.3862], ["O", "16e", 0.8652, 0.8652, 0.8652]], "relaxed_in": "r²SCAN+U (U = 1.7 eV on Mn and 2.5 eV on Fe)", "starting_structure": "a calculated one from the Materials Project"}, "values": {"largest_longitudinal_e_C_per_m2": 0.15, "largest_longitudinal_d_pC_per_N": 0.9, "largest_shear_d_pC_per_N": 1.5, "size_of_hydrostatic_d_pC_per_N": 0.0, "largest_longitudinal_g_mV_m_per_N": 6.2, "largest_thickness_coupling_k2_percent": 0.1, "largest_shear_thickness_coupling_k2_percent": 0.1, "largest_clamped_film_e31f_C_per_m2": 0.14, "largest_harvesting_figure_GPa": 0.14, "e_C_per_m2": {"e14": 0.13}, "d_pC_per_N": {"d14": 1.5}, "elastic_constants_GPa": {"C11": 243, "C12": 147, "C44": 88.8}}, "ground_state": {"method": "r²SCAN+U", "program": "dft", "energy_above_hull_meV_per_atom": 0, "magnetic_order": "ferrimagnetic"}, "notes_on_the_results": {"notes": ["The longitudinal e is largest in size along [111], at +0.15 C/m². Of that, +0.01 comes from the electrons with the atoms held, and +0.14 from the atoms' shifts, to which the vibration at 312 cm⁻¹ (44% O and 44% Fe, by kinetic energy) gives +0.16.", "A plate's most nearly longitudinal thickness vibration has a coupling k² of up to 0.1%, with the plate's normal along [111]. Along it, the static permittivity with the cell held is 15.7, and the stiffness against stretching is 297 GPa. A shear thickness vibration's k² is up to 0.1%, with the normal along [110]. Its motion is along (x, y, z) = (0.00, 0.00, 1.00), with an e of 0.13 C/m² in size and a stiffness at zero field of 88.8 GPa. The static permittivity along that normal is 15.7.", "In a film that its substrate holds in the plane, the transverse coefficient e₃₁,f, which is the charge on its faces for a stretch in the plane, is up to 0.14 C/m² in size, with the film's normal along (x, y, z) = (0.55, 0.55, 0.63). With that normal, e₃₁,f is −0.14 C/m² for a stretch along (x, y, z) = (0.71, −0.71, 0.00), against −0.13 for one across that. Of the −0.14, −0.01 comes from the electrons with the atoms held, and −0.13 from the atoms' shifts, to which the vibration at 312 cm⁻¹ (44% O and 44% Fe, by kinetic energy) gives −0.14. The harvesting figure e₃₁,f²/ε is up to 0.14 GPa, with the normal along (x, y, z) = (0.55, 0.55, 0.63), where the film's relative permittivity is 15.7.", "In size, the largest longitudinal d is 0.9 pC/N, along [111]. The largest voltage coefficient g of a plate with electrodes on its faces, which is d over the free crystal's permittivity, both along its normal, is 6.2 mV m/N, along [111]. The largest shear coefficient of any cut is 1.5 pC/N in size, with the field along [001], and the shear in the plane normal to the field. The crystal isn't polar, so an equal pressure on all sides gives no polarisation.", "For comparison, the crystal was relaxed again and calculated wholly in PBEsol, with a U of 3.5 eV on Fe and 3.9 eV on Mn. Its volume there is 0.2% smaller. Its gap on the k-mesh is then 1.02 eV. That gives a largest longitudinal e of 0.16 C/m² and d of 1.0 pC/N. That relaxation, and any run in PBEsol with phonons or Berry phases, count in this record's times, but not in its values."]}, "run_times": {"this_property": ["r²SCAN+U finite-difference Γ-point phonons with their ground state (14 atoms, 5×5×5 k-mesh, spin-polarised): 8.1 min on 4 vCPUs (Intel Xeon Platinum 8375C).", "r²SCAN+U single point with Berry-phase polarisation, 12 runs (14 atoms, 6×6×6 k-mesh, spin-polarised): 52 s to 11 min each on 4 vCPUs, summing to 43 min.", "HSE06 single point (14 atoms, 4×4×4 k-mesh, spin-polarised): 41 s on 16 vCPUs (AMD EPYC).", "HSE06 DFPT permittivity and Born charges with their ground state, with its SCF unconverged (14 atoms, 4×4×4 k-mesh, spin-polarised): 34 s on 32 vCPUs (Intel Xeon).", "HSE06 DFPT permittivity and Born charges with their ground state (14 atoms, 4×4×4 k-mesh, 6×6×6 k-mesh for the field's response in a reduced basis, 2×2×2 k-mesh for the exact exchange in that response, spin-polarised): 5.0 min on 32 vCPUs (AMD EPYC).", "PBEsol+U single point, 2 runs (14 atoms, spin-polarised): 7 s (4×4×4 k-mesh) and 13 s (6×6×6 k-mesh) on 4 vCPUs.", "PBEsol+U relaxation (14 atoms, 4×4×4 k-mesh, spin-polarised, 5 steps): 19 s on 4 vCPUs (AMD EPYC 7R43).", "PBEsol+U single point with band energies, 2 runs (14 atoms, 6×6×6 k-mesh, spin-polarised): 19 s (bands at 8 k-points) and 30 s (bands at 33 k-points) on 4 vCPUs (Intel Xeon).", "PBEsol+U DFPT Γ-point phonons, permittivity and Born charges with their ground state (14 atoms, 5×5×5 k-mesh, 8×8×8 k-mesh for the field's response in a reduced basis, spin-polarised): 76 s on one H100 GPU.", "PBEsol+U single point with Berry-phase polarisation, 3 runs (14 atoms, 6×6×6 k-mesh, spin-polarised): 60 s to 2.2 min each on 4 vCPUs, summing to 4.4 min.", "Together these used 7.0 vCPU-hours and 76 s of an H100."]}}